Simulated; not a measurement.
{"material": "amorphous Hf₀.₆Al₀.₄O₁.₃₁N₀.₃₃ on 4H-SiC", "family": "amorphous insulators on GaN and silicon carbide", "design": {"channel": "4H-SiC", "host": "Hf", "guest": "Al", "share": 0.4, "nitrogen": 0.2}, "what": "one cell of amorphous Hf₀.₆Al₀.₄O₁.₃₁N₀.₃₃", "formula": "Al17Hf25N13O56", "method": "Quenched from the melt with the learned potential PET-MAD, which also gave the vibrations, and relaxed with its cell in r²SCAN (our DFT code). The gap with vibrations is from one snapshot, so its difference from the gap at rest is noisy. A gap is at Γ. It passes over one filled level for every 20 anions, and up to as many empty ones that are spread over fewer than ten atoms. The optical permittivity is from r²SCAN in VASP.", "check_against_measurements": {"summary": "Barriers for holes were compared with 18 photoemission values from three groups, mostly of simple oxides on GaN. A change of insulator within one group's values was 0.63 eV off, against 1.03 eV for predicting no change, but among the metal oxides alone it was hardly better than predicting no change. Barriers for electrons failed the same check (1.6 eV off, no better than no change), and oxynitrides, the interface's own dipole and the other properties are unchecked.", "properties": {"barrier for holes": {"bar": "missed, with an error in a change of 0.63 eV, where 0.5 was allowed and predicting no change gives 1.03", "least_change_taken_as_resolved": "0.65 eV"}}, "failed": {"barrier for electrons": "an error in a change of 1.63 eV, against a bar of 0.50 and 1.60 for predicting no change"}}, "known_limit": "Against 12 measured cases on GaN and SiC, ten of this method's conduction edges were within about 0.8 eV, as often high as low. MgO's was about 3 eV too low, and that of an oxide of Al and Ti 1.5 eV too high. So a change in the barrier for electrons between insulators was no better than predicting none.", "caveats": ["By our own rule, a cell is partly crystallised if its cations' strongest Bragg peak is over half a perfect crystal's. Glassy ones have 0.15 to 0.4 of it, and some lie between.", "The hybrid's gaps of these glasses can miss those of real films by about 2 eV either way. Silica's is 9.9 eV against a measured 8.9 (Afanas'ev and Stesmans, 2000), and MgO's barriers on GaN are 2.3 eV for holes and 0.1 for electrons, against a measured 1.2 and 2.8 (Supardan and colleagues, 2019)."], "quench_ps": 13.8, "partly_crystallised": false, "density_g_cm3": 7.046, "optical_permittivity_zz": 4.026, "gap_ev": {"r2scan": 3.611, "hse06": 4.49, "dielectric_dependent_pbe0": 5.219, "dielectric_dependent_pbe0_with_vibrations": 5.063}, "cations": {"Al": {"anions_around": 4.176, "median_bond_angstrom": 1.803}, "Hf": {"anions_around": 6.16, "median_bond_angstrom": 2.117}}, "largest_force_left_ev_angstrom": 0.059, "structure_from_learned_potential": {"lattice_angstrom": [[11.248, 0.0, 0.0], [0.0, 11.248, 0.0], [0.0, 0.0, 11.248]], "sites_fractional": [["Hf", 0.9967, 0.7223, 0.379], ["O", 0.1358, 0.8271, 0.331], ["O", 0.2256, 0.9246, 0.5458], ["Hf", 0.3275, 0.0387, 0.1186], ["Al", 0.1378, 0.539, 0.5708], ["Hf", 0.5099, 0.2287, 0.8037], ["O", 0.5389, 0.1581, 0.3797], ["Hf", 0.3084, 0.7764, 0.3033], ["Al", 0.3895, 0.1444, 0.3378], ["O", 0.9568, 0.256, 0.6999], ["Al", 0.7657, 0.7059, 0.2193], ["O", 0.3052, 0.4486, 0.0832], ["Hf", 0.8694, 0.4387, 0.2969], ["Al", 0.8788, 0.3721, 0.9761], ["Al", 0.3743, 0.8688, 0.572], ["Al", 0.4253, 0.3039, 0.5463], ["O", 0.9685, 0.8202, 0.706], ["O", 0.5035, 0.1888, 0.6174], ["Al", 0.3362, 0.5195, 0.4476], ["O", 0.2001, 0.4527, 0.8172], ["O", 0.1619, 0.2198, 0.7806], ["O", 0.379, 0.2101, 0.1943], ["N", 0.1482, 0.339, 0.2178], ["Hf", 0.7702, 0.1452, 0.0738], ["O", 0.5176, 0.478, 0.2175], ["O", 0.1047, 0.6887, 0.5401], ["Al", 0.2738, 0.2982, 0.1173], ["O", 0.8617, 0.7349, 0.491], ["O", 0.4373, 0.7694, 0.182], ["N", 0.3068, 0.5911, 0.307], ["O", 0.1384, 0.6824, 0.8166], ["O", 0.7562, 0.1364, 0.2714], ["N", 0.6917, 0.0137, 0.7001], ["Hf", 0.8814, 0.8901, 0.074], ["Hf", 0.1947, 0.7611, 0.9807], ["Hf", 0.6026, 0.8048, 0.457], ["O", 0.332, 0.7944, 0.7002], ["O", 0.5048, 0.9457, 0.5396], ["N", 0.8853, 0.2112, 0.942], ["O", 0.56, 0.819, 0.9248], ["Al", 0.6381, 0.2361, 0.2883], ["O", 0.4675, 0.4331, 0.4594], ["O", 0.8367, 0.4981, 0.4741], ["N", 0.0076, 0.562, 0.3005], ["Hf", 0.6029, 0.4243, 0.0542], ["Hf", 0.847, 0.3675, 0.5954], ["O", 0.1236, 0.1432, 0.5105], ["O", 0.9852, 0.4335, 0.8766], ["Hf", 0.1478, 0.5275, 0.1936], ["O", 0.5554, 0.604, 0.0384], ["Al", 0.7606, 0.6217, 0.5515], ["O", 0.5014, 0.3536, 0.9323], ["O", 0.4913, 0.9975, 0.1017], ["Al", 0.597, 0.4925, 0.3571], ["N", 0.1356, 0.977, 0.7912], ["O", 0.0259, 0.8339, 0.9754], ["Hf", 0.1361, 0.2886, 0.3906], ["O", 0.9001, 0.7867, 0.2397], ["O", 0.3195, 0.2401, 0.4422], ["N", 0.2021, 0.1684, 0.0326], ["O", 0.6489, 0.7953, 0.2815], ["N", 0.7097, 0.3121, 0.7251], ["O", 0.2653, 0.9168, 0.0085], ["Al", 0.9841, 0.9122, 0.8369], ["N", 0.926, 0.0542, 0.1344], ["O", 0.4003, 0.3569, 0.6969], ["O", 0.9149, 0.0396, 0.6848], ["O", 0.9634, 0.9637, 0.4547], ["O", 0.7817, 0.53, 0.6802], ["Hf", 0.6664, 0.9572, 0.8689], ["Hf", 0.5837, 0.8475, 0.1115], ["Hf", 0.366, 0.5174, 0.7614], ["Hf", 0.1554, 0.8048, 0.6807], ["N", 0.8393, 0.9521, 0.8946], ["O", 0.7428, 0.5553, 0.2418], ["Al", 0.0943, 0.5456, 0.8859], ["Hf", 0.075, 0.1073, 0.6735], ["O", 0.0923, 0.5874, 0.0314], ["Al", 0.6805, 0.4694, 0.784], ["O", 0.7243, 0.9516, 0.4578], ["Al", 0.2282, 0.1051, 0.8777], ["O", 0.6288, 0.6178, 0.4522], ["O", 0.7467, 0.7577, 0.0742], ["O", 0.6918, 0.7685, 0.612], ["Al", 0.0758, 0.3547, 0.7666], ["Hf", 0.6291, 0.084, 0.5464], ["O", 0.3548, 0.653, 0.9359], ["Hf", 0.8876, 0.1168, 0.3832], ["O", 0.1921, 0.4443, 0.4567], ["N", 0.5413, 0.561, 0.7865], ["O", 0.0656, 0.1316, 0.2988], ["O", 0.6893, 0.3647, 0.3563], ["O", 0.3838, 0.1204, 0.8518], ["O", 0.6491, 0.1365, 0.9023], ["O", 0.2984, 0.5627, 0.6011], ["Hf", 0.0304, 0.1999, 0.1178], ["O", 0.7066, 0.9768, 0.0748], ["O", 0.0351, 0.4478, 0.64], ["O", 0.7416, 0.4497, 0.9406], ["Hf", 0.8339, 0.8915, 0.5989], ["Hf", 0.146, 0.9948, 0.3971], ["Al", 0.5134, 0.6714, 0.9003], ["O", 0.6369, 0.2661, 0.1327], ["O", 0.7872, 0.1851, 0.519], ["O", 0.951, 0.2997, 0.412], ["Hf", 0.8078, 0.1627, 0.7826], ["O", 0.4142, 0.7692, 0.4508], ["N", 0.3052, 0.0021, 0.3009], ["N", 0.901, 0.3414, 0.1388], ["O", 0.2303, 0.7031, 0.1442], ["Hf", 0.3987, 0.5921, 0.1319]]}, "structure_after_r2scan": {"lattice_angstrom": [[11.405, -0.019, -0.134], [-0.019, 11.185, -0.093], [-0.134, -0.093, 11.085]], "sites_fractional": [["Hf", 0.9963, 0.7243, 0.3777], ["O", 0.1348, 0.8259, 0.3248], ["O", 0.233, 0.9204, 0.5405], ["Hf", 0.334, 0.0413, 0.1155], ["Al", 0.1349, 0.5393, 0.5736], ["Hf", 0.5126, 0.2346, 0.8146], ["O", 0.5348, 0.1619, 0.3826], ["Hf", 0.3093, 0.7775, 0.3032], ["Al", 0.3866, 0.1454, 0.3411], ["O", 0.953, 0.2567, 0.699], ["Al", 0.7677, 0.6993, 0.2048], ["O", 0.2985, 0.4478, 0.0839], ["Hf", 0.8707, 0.4403, 0.2945], ["Al", 0.881, 0.371, 0.9747], ["Al", 0.3799, 0.8659, 0.5736], ["Al", 0.4196, 0.2987, 0.5573], ["O", 0.9751, 0.8208, 0.6997], ["O", 0.504, 0.1857, 0.6246], ["Al", 0.3296, 0.5212, 0.4528], ["O", 0.1963, 0.4571, 0.814], ["O", 0.1605, 0.2236, 0.7783], ["O", 0.3727, 0.2141, 0.1981], ["N", 0.1404, 0.339, 0.2143], ["Hf", 0.7633, 0.1523, 0.0786], ["O", 0.5185, 0.4869, 0.2254], ["O", 0.1055, 0.6891, 0.5371], ["Al", 0.266, 0.2977, 0.1179], ["O", 0.8611, 0.7335, 0.4865], ["O", 0.439, 0.7704, 0.1864], ["N", 0.3035, 0.5896, 0.3085], ["O", 0.1379, 0.686, 0.8154], ["O", 0.7445, 0.1361, 0.2724], ["N", 0.6963, 0.0126, 0.6983], ["Hf", 0.8789, 0.8923, 0.0733], ["Hf", 0.1924, 0.7633, 0.9813], ["Hf", 0.6044, 0.8004, 0.455], ["O", 0.3346, 0.7973, 0.7042], ["O", 0.5075, 0.9435, 0.5374], ["N", 0.8893, 0.205, 0.9457], ["O", 0.5545, 0.8234, 0.9246], ["Al", 0.633, 0.2384, 0.2919], ["O", 0.4576, 0.4305, 0.4701], ["O", 0.8409, 0.4971, 0.4716], ["N", 0.007, 0.5618, 0.2981], ["Hf", 0.6262, 0.4425, 0.0698], ["Hf", 0.8401, 0.3616, 0.5906], ["O", 0.1215, 0.142, 0.5097], ["O", 0.9883, 0.4305, 0.8793], ["Hf", 0.1491, 0.5292, 0.1946], ["O", 0.5566, 0.6121, 0.0426], ["Al", 0.7645, 0.6202, 0.5503], ["O", 0.5225, 0.3653, 0.9389], ["O", 0.4978, 0.0016, 0.1198], ["Al", 0.577, 0.4824, 0.3758], ["N", 0.1373, 0.9806, 0.7887], ["O", 0.0316, 0.8461, 0.9811], ["Hf", 0.1318, 0.2878, 0.3901], ["O", 0.8993, 0.7817, 0.2329], ["O", 0.3153, 0.2372, 0.4479], ["N", 0.1971, 0.1658, 0.0314], ["O", 0.6546, 0.7836, 0.2774], ["N", 0.7081, 0.31, 0.7247], ["O", 0.2749, 0.9135, 0.0077], ["Al", 0.9869, 0.9141, 0.8339], ["N", 0.9154, 0.0573, 0.1542], ["O", 0.3981, 0.355, 0.7077], ["O", 0.916, 0.0369, 0.6902], ["O", 0.9645, 0.9633, 0.4493], ["O", 0.7783, 0.5265, 0.678], ["Hf", 0.6704, 0.9521, 0.8673], ["Hf", 0.5832, 0.848, 0.113], ["Hf", 0.3653, 0.5205, 0.7681], ["Hf", 0.1602, 0.8092, 0.678], ["N", 0.8411, 0.941, 0.8905], ["O", 0.7545, 0.544, 0.2017], ["Al", 0.0921, 0.5485, 0.8838], ["Hf", 0.0696, 0.1094, 0.6714], ["O", 0.0895, 0.594, 0.0312], ["Al", 0.6794, 0.4702, 0.7843], ["O", 0.721, 0.9466, 0.4562], ["Al", 0.2295, 0.1111, 0.8749], ["O", 0.6319, 0.612, 0.4504], ["O", 0.7453, 0.7616, 0.0637], ["O", 0.6962, 0.766, 0.6117], ["Al", 0.0736, 0.3564, 0.7638], ["Hf", 0.63, 0.0853, 0.5447], ["O", 0.3575, 0.647, 0.9329], ["Hf", 0.8921, 0.1113, 0.3644], ["O", 0.1888, 0.4446, 0.457], ["N", 0.541, 0.5625, 0.7835], ["O", 0.0735, 0.1283, 0.2923], ["O", 0.6821, 0.3688, 0.365], ["O", 0.3845, 0.1297, 0.8656], ["O", 0.6542, 0.1353, 0.9035], ["O", 0.2939, 0.5648, 0.6065], ["Hf", 0.0265, 0.1966, 0.1114], ["O", 0.7074, 0.978, 0.0698], ["O", 0.032, 0.4478, 0.6372], ["O", 0.7502, 0.4547, 0.9397], ["Hf", 0.8339, 0.8917, 0.5975], ["Hf", 0.15, 0.9939, 0.3929], ["Al", 0.5141, 0.6733, 0.8995], ["O", 0.6339, 0.2742, 0.1366], ["O", 0.788, 0.1811, 0.5143], ["O", 0.9499, 0.2944, 0.4045], ["Hf", 0.8066, 0.1618, 0.7821], ["O", 0.4171, 0.7621, 0.4527], ["N", 0.3069, 0.9998, 0.299], ["N", 0.8923, 0.332, 0.1392], ["O", 0.2375, 0.7009, 0.1418], ["Hf", 0.3992, 0.5899, 0.1303]]}, "run_times": ["r²SCAN and HSE06 on the channel's crystal in our DFT code (8 atoms): 8 s on 16 vCPUs (Intel Xeon).", "melt, quench and vibrations of the glass with PET-MAD, 6 runs (111 atoms): 2,793 to 2,860 s each on 4 vCPUs (AMD EPYC).", "r²SCAN relaxation of the glass in our DFT code, 6 runs (111 atoms): 184 to 657 s each on 16 vCPUs (Intel Xeon).", "levels of the glass in our DFT code, once with HSE06 and twice with dielectric-dependent PBE0, 6 runs (111 atoms): 548 to 743 s each on 16 vCPUs (Intel Xeon).", "melt and quench of the insulator on the channel with PET-MAD, 10 runs (284 atoms): 650 to 2,319 s each on 16 vCPUs (AMD EPYC, Intel Xeon).", "r²SCAN relaxation of the stack in our DFT code, 10 runs (380 atoms): 240 to 732 s each on 16 vCPUs (Intel Xeon)."]}